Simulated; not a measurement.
{"formula": "In4As3P", "space_group": "P-43m", "property": "surface energy and band edges", "of": {"face": "(2 1 1)", "terminations": ["In2As2, with In2AsP at 1.21 Å beneath it as cut", "In2AsP, with In2As2 at 1.21 Å beneath it as cut"]}, "method": {"name": "r²SCAN+rVV10 on a slab", "program": "dft"}, "notes": ["The cut breaks 7.9 In–As (2.63 Å) and 1.1 In–P (2.57 Å) bonds per nm², for the two new faces together.", "The slab's two sides differ, so its energy and stress are their means, and any pair of numbers is in the order of the terminations.", "The slab is bare and stoichiometric. A learned potential (PET-OMat) chose its cut."], "caution": "Some of these results are doubtful; see the notes after them.", "structure": {"cell": {"a": 6.032}, "sites": [["In", "4e", 0.246, 0.246, 0.246], ["As", "3c", 0, 0.5, 0.5], ["P", "1a", 0, 0, 0]], "relaxed_in": "r²SCAN+rVV10", "starting_structure": "an ordered model of a disordered alloy, made by putting other elements into a structure from the Materials Project or the Crystallography Open Database and relaxing it with the learned potential PET-OMat", "slab": {"atoms": 64, "thickness_A": 19.7, "surface_cell": {"a": 8.53, "b": 10.45, "gamma": 90.0}}}, "values": {"mean_surface_energy_J_per_m2": null, "ionisation_energy_eV": null, "electron_affinity_eV": null}, "ground_state": {"method": "r²SCAN+rVV10", "program": "dft", "energy_above_hull_meV_per_atom": 3, "magnetic_order": "none"}, "notes_on_the_results": {"notes": ["As cut, the slab seems to have an electric field inside, from a polar cut or from charge that passes between its sides, and it wasn't relaxed. Another termination of this face needn't have one. Such a field tilts a slab's levels, and makes its energy depend on its thickness. So its figures are unreliable, and none is given as a value.", "The remaining notes are on the crystal's structure and ground state.", "In r²SCAN+rVV10, a gap as narrow as this crystal's is often half the real one, or less."], "on_the_method": {"known_error": "None applies, since it gives no value."}}, "run_times": {"this_property": ["The learned potential PET-OMat, first guess at the structure, which DFT may not use (8 atoms): 9 s on 4 vCPUs (Intel Xeon).", "The learned potential PET-OMat, screening and relaxations of candidate slabs, 4 runs (at most 128 atoms): from 51 s (1 face) to 3.1 min (9 faces) on 16 vCPUs (AMD EPYC), summing to 5.9 min.", "r²SCAN+rVV10 single point, 14 runs (cell with vacuum): from 22 s (40 atoms, 16 k-points) to 5.0 min (64 atoms, 42 k-points) on 16 vCPUs (AMD EPYC), summing to 19 min.", "r²SCAN+rVV10 single point, 7 runs: from 11 s (8 atoms, 160 k-points) to 3.2 min (8 atoms, 1,134 k-points) on 4 vCPUs (AMD EPYC), summing to 6.5 min.", "r²SCAN+rVV10 relaxation in a fixed cell, 4 runs (cell with vacuum): from 32 s (24 atoms, 12 k-points, 4 steps) to 2.7 min (48 atoms, 8 k-points, 14 steps) on 16 vCPUs (AMD EPYC), summing to 5.7 min.", "r²SCAN+rVV10 single point with band energies, 2 runs (cell with vacuum): 63 s (40 atoms, 20 k-points, bands at 16 k-points) and 2.2 min (64 atoms, 15 k-points, bands at 14 k-points) on 16 vCPUs (AMD EPYC).", "r²SCAN+rVV10 single point with band energies (8 atoms, 5×5×5 k-mesh, bands at 1 k-point): 7 s on 4 vCPUs (AMD EPYC).", "HSE06 single point with band energies (8 atoms, 5×5×5 k-mesh, bands at 2 k-points): 32 s on 16 vCPUs (AMD EPYC).", "HSE06 single point, 2 runs (6 k-points, cell with vacuum): 5.1 min (24 atoms) and 41 min (48 atoms) on 16 vCPUs (AMD EPYC).", "Together these used 22 vCPU-hours.", "These runs were for 6 cuts of its faces together."]}}